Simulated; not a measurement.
{"formula": "NiAl2", "space_group": "I4/mmm", "property": "optical response and colour of a metal", "method": {"name": "r²SCAN", "program": "dft", "known_error": "In our tests on 21 metals, its reflectance near 633 nm missed the measured one by 4 percentage points in the median, but by 19 to 28 in copper, TiN and AuAl₂, and in an earlier test by 38 in VN."}, "notes": ["The spectrum is that of independent particles, without local fields or spin–orbit coupling. The free electrons' damping isn't calculated, but taken as 0.1 eV. The transitions between bands are smeared by 0.1 eV, and their lifetimes, which would smooth peaks and dips, are left out.", "A reflectance is a flat surface's at normal incidence, and the colour is that of its mirror reflection in daylight. They and ε are means over polarisations. The film is free-standing and has that mean ε, and the sunlight is AM1.5G. The sphere is far smaller than the wavelength, and a value for a range is a mean over photon energy. The dip is the lowest clear local minimum from 390 to 750 nm, and its place is only rough.", "The lowest plasmon is taken as the first energy at which ε₁ rises through zero with an ε₂ under 2, or under 5 if that zero is sharp. The strongest peak of energy loss can lie far higher. Over 8 eV ε₁ often grazes zero, so the plasmon can be many eV wide, and another zero could have counted. Its energy hasn't been tested against measurement."], "values": {"unscreened_plasma_energy_of_free_electrons_eV": 6.49, "least_unscreened_plasma_energy_over_polarisations_eV": 5.54, "polarisation_of_plasmon_and_onset": "across c", "lowest_plasmon_eV": 16.72, "interband_onset_eV": null, "reflectance_percent": {"450 nm": 35, "550 nm": 50, "633 nm": 52, "650 nm": 54}, "permittivity_at_633_nm": {"ε1": -1.4, "ε2": 11}, "dip_in_reflectance": {"wavelength_nm": 480, "reflectance_percent": 32}, "interband_ε2": {"0.5 eV": 37, "0.75 eV": 23, "1 eV": 10, "1.25 eV": 11, "1.5 eV": 11, "2 eV": 11, "3 eV": 13, "5 eV": 8.1}, "plasmonic_quality_−ε1/ε2_at_633_nm": 0.13, "colour_CIELAB": {"L*": 75, "a*": 1, "b*": 15, "C*": 15}, "sunlight_absorbed_by_an_opaque_piece_percent": 39, "daylight_through_a_10_nm_film_percent": 37, "width_of_hyperbolic_range_eV": 0.0, "absorption_of_a_small_sphere_in_water_um2_per_um3": {"400 to 700 nm": 19, "700 to 1350 nm": 7.0}, "mean_interband_ε2_from_800_to_2500_nm": 18}, "structure": {"cell": {"a": 3.998, "c": 11.176}, "sites": [["Ni", "4e", 0, 0, 0.1182], ["Al", "4c", 0, 0.5, 0], ["Al", "4d", 0, 0.5, 0.25]], "relaxed_in": "r²SCAN", "starting_structure": "a calculated one from the Alexandria database"}, "ground_state": {"method": "r²SCAN", "program": "dft", "energy_above_hull_meV_per_atom": 59, "magnetic_order": "none"}, "notes_on_the_results": {"notes": ["The free electrons' plasma energy is 6.49 eV (6.9 across c and 5.5 along c). The plasmon is given for light polarised across c, where the crystal conducts best. That polarisation's ε₁ first rises through zero at 2.45 eV, but with an ε₂ of 6.0 that is too damped to count as a plasmon. The lowest zero that is sharp, or has little loss, is the plasmon at 16.72 eV.", "Up to 8 eV, the mean ε₂ of the transitions between bands has local peaks of 40 at 0.6 eV and 18 at 3.4 eV. For light polarised across c, the ε₂ of the transitions between bands is already over 1 at 0.3 eV, the lowest energy that is looked at, so no onset is given. A clear window, in which it stays under 1 just above the plasmon, is looked for only where the plasmon lies under 5 eV.", "At 633 nm, by axis, ε is −5.5 + 9.3i across c and 6.8 + 14i along c. Depending on the polarisation, it reflects 57% across c and 43% along c, a contrast of 14 points.", "Between 0.5 and 5 eV, a small sphere of it in water absorbs with its most prominent peak at 2.40 eV, where its cross-section for each volume is 29 μm² per μm³ and ε is −0.97 + 6.3i. By 5 eV that cross-section has risen further, to 65. The sphere's plasmon needs ε₁ near −3.5 and a small ε₂.", "From 1.49 eV to 2.26 eV, ε₁ is negative for one polarisation and positive for another, and that is the widest of several such stretches. But to count as hyperbolic it has to be larger in size than ε₂ in both, and no such range is 0.05 eV wide. Within that stretch it comes nearest at 2.00 eV, where ε is −4.8 + 9.2i across c and 8.1 + 15i along c."]}, "run_times": {"this_property": ["r²SCAN single point with independent-particle optics (6 atoms, 800 k-points, 38 empty bands): 3.1 min on 4 vCPUs (AMD EPYC)."]}}